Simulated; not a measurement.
{"formula": "UPb3", "space_group": "Pm-3m", "property": "relaxed structure and formation energy", "method": {"name": "r²SCAN", "program": "dft", "known_error": "On compounds of Pa to Cm in our tests, with or without rVV10, it missed over 50 measured formation enthalpies by 0.07 to 0.08 eV per atom and 147 volumes by 2.2% on average."}, "notes": ["A learned potential took the relaxation's first steps, and DFT finished it. No distortion of lower symmetry was looked for, except any that an order of spins or orbitals brings, so the crystal may be unstable against one.", "The values with spin–orbit coupling rest on a further run, with no atom moved and the spins started along c. All the others leave it out. With Pa to Cm we haven't tested the coupling's effect on the formation energy, which can differ much between functionals.", "The hull is built from a list of measured and predicted phases of these elements, in the same method. Most of those were relaxed by a learned potential and then loosely by DFT, which in a few left the potential's cell as it was.", "In our tests the cohesive energies of Th to Cm missed by up to 1 eV per atom.", "Without spin–orbit coupling, which lowers free atoms of Tl, Pb, Bi and Po, the cohesive energy is too high.", "The states at the Fermi level are averaged over about 0.1 eV.", "The formation energy is relative to α-U and fcc Pb.", "Our list of phases has no other structure of this formula, so none was compared.", "A partly filled 5f shell has several states in r²SCAN, and a calculation can end in one that is up to 0.1 eV per atom above the lowest, with another gap and another ranking of the magnetic orders. In our tests, r²SCAN's volumes for metals with moments on uranium ran from 4% too small to 7% too large.", "The moments on uranium are the spins alone, without the orbital moment, which opposes the spin and is usually as large or larger. The real moments on uranium, and their order, may be quite different, and in many such metals they vanish.", "Uranium has no stable isotope, so this crystal is radioactive.", "DFT can miss strong correlation in the 5f bands of uranium, so the real states at the Fermi level may be quite different.", "r²SCAN can give a metal moments that are too large, or that the real one lacks, and can choose the wrong order."], "caution": "Some of these results are doubtful; see the notes after them.", "values": {"formation_energy_eV_per_atom": -0.139, "energy_above_hull_meV_per_atom": 0, "cohesive_energy_eV_per_atom": 3.62, "band_gap_eV": 0.0, "states_at_fermi_level_per_eV_per_atom": 0.62, "unenhanced_sommerfeld_coefficient_mJ_per_K2_per_mol_of_atoms": 1.46, "density_g_per_cm3": 12.44, "volume_Å3_per_atom": 28.69, "magnetic_order": "antiferromagnetic", "kind_of_order_is_decided_in_this_method": false, "net_moment_μB_per_formula_unit": 0.0, "formation_energy_with_spin_orbit_eV_per_atom": -0.163, "band_gap_with_spin_orbit_eV": 0.0, "states_at_fermi_level_with_spin_orbit_per_eV_per_atom": null, "dimensions_of_bonding": 3, "is_polar": false, "nearest_neighbours_Å": {"U–Pb": 3.44}, "neighbours": {"U": "12 Pb at 3.44 Å [cuboctahedron]", "Pb": "4 U at 3.44 Å and 8 Pb at 3.44 Å [cuboctahedron]"}, "lowest_mixture_of_other_formulas": [{"formula": "UPb2", "space_group": "Cmmm", "share_of_atoms": 0.75, "formation_energy_eV_per_atom": -0.151, "structure_is_by_analogy": true}, {"formula": "Pb", "share_of_atoms": 0.25}], "energy_above_that_mixture_meV_per_atom": -26}, "measured": ["Measured at an unlisted temperature: a = 4.791 Å (Lin et al., Journal of Applied Physics 57, 3146, 1985; COD 1522379). The relaxed volume is 4.3% larger.", "The measured magnetic order is antiferromagnetic, at low temperature (quoted by Haga et al., Acta Physica Polonica B, 2003).", "The measured ordered moment of its U atoms is about 1.7 μB (quoted by Haga et al., Acta Physica Polonica B, 2003). In U the orbital moment opposes the spin and is often the larger, so the measured moment can't be compared with a calculated spin, and any nearness of the two is chance.", "The measured Néel temperature is 32 K (quoted by Haga et al., Acta Physica Polonica B, 2003).", "The measured Sommerfeld coefficient is 110 mJ/K² per mole of formula units (quoted by Haga et al., Acta Physica Polonica B, 2003).", "A real order can be non-collinear, or repeat over a longer distance than any of the few arrangements that are calculated.", "An ordered moment that is measured by neutrons includes the orbital part, and in an antiferromagnet is lowered by zero-point fluctuations of the spins, while a calculated one is the spin within a sphere.", "Measured: Sommerfeld coefficient 27.5 mJ/(K² mol of atoms).", "Measured: density 12.93 g/cm³ (L12, X-ray density, X-ray powder diffraction).", "Measured: formation enthalpy -71.9 kJ/mol (AuCu3 type, 298 K).", "Measured: formation enthalpy -80.01 kJ/mol, or -0.2073 eV/atom (298 K, direct reaction).", "Measured: volume 27.36 Å³/atom (diffraction)."], "structure": {"cell": {"a": 4.859}, "sites": [["U", "1a", 0, 0, 0], ["Pb", "3c", 0, 0.5, 0.5]], "relaxed_in": "r²SCAN", "before_relaxation": {"source": "a measured one from the Crystallography Open Database", "space_group": "Pm-3m", "cell": {"a": 4.791}, "sites": [["U", "1a", 0, 0, 0], ["Pb", "3c", 0, 0.5, 0.5]]}}, "notes_on_the_results": {"notes": ["The relaxed crystal is itself among the listed phases, one from the Materials Project, and the Materials Project or the COD lists a sample in its space group.", "Relaxing the crystal in its magnetic order failed or led to another order, so its structure is not its own minimum.", "Its orders lie further apart than couplings of spins could put them, mostly by their fillings of the 5f orbitals, so the order is in doubt.", "Its density of states at the Fermi level with spin–orbit coupling isn't given, since the runs for that may have filled the f orbitals differently from the ground state."]}, "run_times": {"relaxation_and_ground_state": ["r²SCAN single point, 10 runs: from 6 s (4 atoms, 7×7×7 k-mesh, light settings) to 52 s (8 atoms, 350 k-points, spin-polarised) on 4 vCPUs, summing to 3.3 min.", "r²SCAN single point, 2 runs (8 atoms, 350 k-points, spin-polarised): 48 to 58 s each on 16 vCPUs (AMD EPYC).", "r²SCAN relaxation (4 atoms, 500 k-points, spin-polarised, 4 steps): 50 s on 4 vCPUs (Intel Xeon).", "r²SCAN relaxation, 5 runs (spin-polarised): from 35 s (4 atoms, 2,048 k-points, 4 steps) to 2.1 min (8 atoms, 350 k-points, 5 steps) on 16 vCPUs (AMD EPYC), summing to 6.0 min.", "r²SCAN single point with band energies (8 atoms, 350 k-points, bands at 118 k-points, spin-polarised): 22 s on 16 vCPUs (AMD EPYC).", "r²SCAN single point with density of states (8 atoms, 108 k-points, 864-point k-mesh for the density of states, spin-polarised): 13 s on 16 vCPUs (AMD EPYC).", "r²SCAN+SOC single point with density of states (8 atoms, 108 k-points, 864-point k-mesh for the density of states): 6.4 min on 16 vCPUs (AMD EPYC).", "Together these used 4.2 vCPU-hours."]}}